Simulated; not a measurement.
{"formula": "Li2BeSiO4", "space_group": "Pc", "property": "elastic stiffness", "method": {"name": "r²SCAN, from the stresses under strains of about 1% with the atoms relaxed, at 0 K", "program": "dft", "known_error": "In our tests of r²SCAN on semiconductors and insulators without moments, the bulk modulus was typically 6% from the measured one (167 crystals), and the shear modulus 4%, mostly too high (57)."}, "notes": ["The constants are the independent ones, in Voigt's notation, with x along a and y in the plane of a and b.", "The first three moduli are a polycrystal's, as Hill's means of Reuss's and Voigt's bounds, and they give the sound speeds and the Debye temperature. The hydrostatic bulk modulus is a single crystal's, in the limit of zero pressure. The minimum conductivity is Cahill's estimate of what vibrations alone would carry in the same solid fully disordered, at high temperature, and isn't the crystal's.", "An elastically stable crystal can still have unstable vibrations.", "The remaining notes are on the crystal's structure and ground state.", "The gap in r²SCAN is typically 20 to 30% too narrow, by our tests."], "values": {"bulk_modulus_GPa": 116, "shear_modulus_GPa": 79.2, "young_modulus_GPa": 193, "poisson_ratio": 0.22, "elastically_stable": true, "elastic_constants_GPa": {"C11": 231, "C12": 45.0, "C13": 60.6, "C22": 228, "C23": 86.7, "C33": 198, "C44": 94.7, "C55": 90.6, "C66": 63.7, "C15": -0.9, "C25": -0.7, "C35": 1.2, "C46": -1.6}, "density_g_per_cm3": 2.72, "hydrostatic_bulk_modulus_GPa": 116, "bulk_modulus_bounds_GPa": [116, 116], "shear_modulus_bounds_GPa": [77.6, 80.8], "universal_anisotropy_index": 0.21, "bulk_over_shear_modulus": 1.46, "young_moduli_along_x_y_z_GPa": [211, 188, 156], "linear_compressibilities_along_x_y_z_per_TPa": [3.03, 2.66, 2.96], "longitudinal_sound_speed_km_per_s": 9.02, "transverse_sound_speed_km_per_s": 5.4, "mean_sound_speed_km_per_s": 5.97, "debye_temperature_K": 862, "minimum_lattice_thermal_conductivity_W_per_m_K": 2.6}, "measured": ["Measured: density 2.688 g/cm³ (liberite).", "Measured: density 2.69 g/cm³ (liberite, from X-ray cell)."], "structure": {"cell": {"a": 4.691, "b": 4.933, "c": 7.675, "beta": 127.68}, "sites": [["Li", "2a", 0, 0.1649, 0], ["Li", "2a", 0.2525, 0.3243, 0.7523], ["Be", "2a", 0.5118, 0.1792, 0.5012], ["Si", "2a", 0.7609, 0.3209, 0.2501], ["O", "2a", 0.1371, 0.3006, 0.2805], ["O", "2a", 0.4536, 0.1423, 0.0341], ["O", "2a", 0.6398, 0.361, 0.7197], ["O", "2a", 0.8272, 0.1995, 0.4697]], "relaxed_in": "r²SCAN", "starting_structure": "a calculated one from the Materials Project"}, "ground_state": {"method": "r²SCAN", "program": "dft", "energy_above_hull_meV_per_atom": 0, "magnetic_order": "none"}, "run_times": {"this_property": ["r²SCAN relaxation in a fixed cell for the elastic constants, 9 runs (16 atoms, 120 k-points): from 21 s (1 step) to 78 s (5 steps) on 4 vCPUs (Intel Xeon), summing to 6.5 min."]}}